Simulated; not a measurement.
{"formula": "MnZr4S8", "space_group": "R-3m", "property": "plasma frequency and Fermi velocity", "method": {"name": "r²SCAN", "program": "The DFT code and BoltzTraP2 26.3.1", "known_error": "In our tests on 28 metals, its plasma frequencies missed the measured ones by 13% in the median and were mostly too high, most of all in the magnets Fe and FeSn, at 1.7 and 2.6 times the measured."}, "notes": ["BoltzTraP2 interpolated the bands from 115 irreducible k-points. The sums over the Fermi surface are at 300 K, without spin–orbit coupling, averaged over magnetic domains. The plasma frequency is Drude's, unscreened. All electrons are taken to have one mean free path λ, which isn't calculated. Correlations that make electrons heavier are left out.", "These are the figures of the magnetic order that is given, and can change much with that order.", "The remaining notes are on the crystal's structure and ground state.", "Without a U, r²SCAN can turn an insulating sulfide or selenide with moments into a metal, as r²SCAN did GaV₄S₈ in our tests, though most such metals had no gap in HSE06 either.", "r²SCAN can give a metal moments that are too large, or that the real one lacks, and can choose the wrong order."], "structure": {"cell": {"a": 7.28, "c": 18.226}, "sites": [["Mn", "3a", 0, 0, 0], ["Zr", "3b", 0, 0, 0.5], ["Zr", "9d", 0.5, 0, 0.5], ["S", "6c", 0, 0, 0.2467], ["S", "18h", 0.1663, 0.8337, 0.0833]], "relaxed_in": "r²SCAN", "starting_structure": "a calculated one from the Alexandria database"}, "values": {"plasma_frequency_eV": 2.26, "rms_fermi_velocity_1e5_m_per_s": 3.65, "resistivity_times_mean_free_path_1e-16_ohm_m2": 37.5, "lowest_plasma_frequency_eV": 1.68, "highest_plasma_frequency_eV": 2.51, "resistivity_times_mean_free_path_along_best_axis_1e-16_ohm_m2": 31.6, "resistivity_times_mean_free_path_along_worst_axis_1e-16_ohm_m2": 59.9}, "ground_state": {"method": "r²SCAN", "program": "dft", "energy_above_hull_meV_per_atom": 26, "magnetic_order": "antiferromagnetic"}, "notes_on_the_results": {"notes": ["The plasma frequency is 2.51 eV in the ab plane and 1.68 along c, with a root mean square of 2.26. On their own k-mesh, these sums have 0.32 states per eV and atom at the Fermi level.", "The resistivity times λ is 31.6 × 10⁻¹⁶ Ω m² in the ab plane and 59.9 along c, with a harmonic mean of 37.5."]}, "run_times": {"this_property": ["r²SCAN single point with band energies, 3 runs (26 atoms, 192 k-points, spin-polarised): from 37 s (bands at 50 k-points) to 2.8 min (bands at 320 k-points) on 16 vCPUs, summing to 4.3 min.", "BoltzTraP2, band interpolation and Boltzmann transport, 2 runs (26 atoms, 16 bands): 3 s (50 irreducible k-points) and 3 s (115 irreducible k-points) on 4 vCPUs (Intel Xeon).", "Together these used 69 vCPU-minutes."]}}